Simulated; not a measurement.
{"formula": "NbMnPd2", "space_group": "P4/mmm", "property": "orbital make-up of the electronic states", "method": {"name": "r²SCAN, with Löwdin's projections of the states", "program": "our DFT code", "known_error": "In our tests on 61 crystals, our DFT code and VASP agreed within 0.05 eV on a centre and 1 point on a share nine times in ten, but another choice of orbitals often changes a share by 10 to 60% of itself, and typically moves a centre by 0.1 eV, or by 0.3 for an early metal's d and 0.7 for a metal's p."}, "notes": ["Our DFT code projects the states on free atoms' orbitals, made orthogonal by Löwdin's method, and our own script averages over energy, so counts and shares are approximate.", "A shell's centre is the mean energy of the middle 80% of its filled states, over all its element's atoms, and its marks are the means around their 10% and 90% points. Its count includes its share of the bonds, so a formally empty shell has one too.", "Energies are from the Fermi level, and states are counted down to −12 eV, or −17 for Nb 4d. A shell may have gaps between its marks, so its centre is a mean and needn't be a level. Weight in a distant band can pull a mark far out, and the centre too.", "Densities of states are of both spins, and are converged to about 5%, except beside narrow peaks and in dips. Those at the Fermi level are averaged over about 0.1 eV, so beside a steep edge they take in its tail.", "The rest of the states lies in shells that aren't named, such as most elements' outer s, or in no orbital, as between the atoms. Most metals' empty p shells aren't projected on, so their neighbours' counts and shares take in part of that weight.", "The remaining notes are on the crystal's structure and ground state.", "r²SCAN can give a metal moments that are too large, or that the real one lacks, and can choose the wrong order."], "structure": {"cell": {"a": 3.917, "c": 3.963}, "sites": [["Nb", "1a", 0, 0, 0], ["Mn", "1c", 0.5, 0.5, 0], ["Pd", "2e", 0, 0.5, 0.5]], "relaxed_in": "r²SCAN", "starting_structure": "a calculated one from the Alexandria database"}, "values": {"filled_shells": {"Nb 4d": {"electrons_per_atom": 4.2, "centre_eV": -2.77, "lower_mark_eV": -5.4, "upper_mark_eV": -0.5}, "Mn 3d": {"electrons_per_atom": 5.6, "centre_eV": -2.79, "lower_mark_eV": -4.8, "upper_mark_eV": -1.1}, "Pd 4d": {"electrons_per_atom": 9.2, "centre_eV": -3.85, "lower_mark_eV": -5.4, "upper_mark_eV": -1.9}}, "states_at_the_fermi_level_per_eV_per_atom": 0.41, "mean_states_per_eV_per_atom_in_ranges_from_the_fermi_level": {"−1.5 to 0 eV": 0.7, "−0.3 to 0 eV": 0.46, "0 to 0.3 eV": 0.41, "0 to 1.5 eV": 0.93}, "shares_at_the_fermi_level_percent": {"Nb 4d": 40, "Pd 4d": 24, "Mn 3d": 21, "the rest": 15}, "states_at_the_fermi_level_per_eV_per_atom_of_its_element": {"Nb 4d": 0.66, "Mn 3d": 0.34, "Pd 4d": 0.2}}, "ground_state": {"method": "r²SCAN", "program": "our DFT code", "energy_above_hull_meV_per_atom": 139, "magnetic_order": "ferrimagnetic"}, "notes_on_the_results": {"notes": ["Within 1.5 eV of the Fermi level the density of states, per eV and atom and averaged over about 0.1 eV, is highest (1.79) at +0.80 eV. It stays above half of that from +0.63 to +1.48 eV. Within 1.5 eV of the Fermi level it is lowest (0.34) at +0.40 eV."]}, "run_times": {"this_property": ["Our DFT code, r²SCAN single point with density of states (4 atoms, 9×9×9 k-mesh, 17×17×17 k-mesh for the density of states, spin-polarised): 82 s on 4 vCPUs (Intel Xeon)."]}}